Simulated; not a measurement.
{"formula": "C6H4Cl2N2O", "space_group": "C2/c", "property": "band gap", "method": {"name": "HSE06, without phonons or spin–orbit coupling, but for the values that name the coupling", "program": "dft", "known_error": ""}, "notes": ["Coordinates of k are in the reciprocal axes of the conventional cell."], "structure": {"cell": {"a": 28.474, "b": 3.636, "c": 15.022, "beta": 118.07}, "sites": [["C", "8f", 0.0725, 0.2269, 0.0444], ["C", "8f", 0.083, 0.3648, 0.1381], ["C", "8f", 0.1132, 0.2236, 0.0189], ["C", "8f", 0.1336, 0.4959, 0.2027], ["C", "8f", 0.1635, 0.3598, 0.0879], ["C", "8f", 0.2468, -0.0189, 0.8774], ["H", "8f", 0.0336, 0.1248, -0.0088], ["H", "8f", 0.1433, 0.3939, 0.7765], ["H", "8f", 0.2006, 0.2344, -0.0007], ["H", "8f", 0.2432, 0.1582, 0.3098], ["O", "8f", 0.2103, -0.0117, 0.8988], ["N", "8f", 0.1724, 0.4931, 0.1771], ["N", "8f", 0.2052, 0.3583, 0.0645], ["Cl", "8f", 0.033, 0.3736, 0.1726], ["Cl", "8f", 0.101, 0.0544, 0.903]], "relaxed_in": "r²SCAN+rVV10", "starting_structure": "a measured one from the Crystallography Open Database"}, "values": {"band_gap_eV": 3.84, "gap_type": "indirect", "valence_top_at": "Γ", "conduction_bottom_at": "zone-boundary point k = (0.5, 0.5, 0)", "least_direct_gap_eV": 4.09, "least_direct_gap_at": "zone-boundary point k = (1, 0, 0)", "band_gap_with_spin_orbit_eV": 3.84}, "ground_state": {"method": "r²SCAN+rVV10", "program": "dft", "energy_above_hull_meV_per_atom": 250, "band_gap_eV": 3.03, "magnetic_order": "none"}, "notes_on_the_results": {"notes": ["Spin–orbit coupling doesn't change the gap in r²SCAN on this structure, and so is taken not to change HSE06's.", "The remaining notes are on the crystal's structure and ground state.", "Its volume ends 7% smaller than in the measured structure from which it began. The calculation leaves out thermal and zero-point expansion."]}, "run_times": {"this_property": ["HSE06 single point with band energies (60 atoms, 15 k-points, bands at 5 k-points): 59 s on 32 vCPUs (AMD EPYC).", "r²SCAN single point, 2 runs (60 atoms): 13 s (20 k-points) and 19 s (80 k-points) on 16 vCPUs.", "r²SCAN single point with band energies, 2 runs (60 atoms, 20 k-points): 11 s (bands at 31 k-points) and 26 s (bands at 48 k-points) on 16 vCPUs.", "r²SCAN+SOC single point with band energies (60 atoms, 20 k-points, with a search for the band edges over many further k-points): 34 s on 16 vCPUs (AMD EPYC).", "Together these used 59 vCPU-minutes.", "Of these, the runs added for a study of the band edges with spin–orbit coupling (methods run: r²SCAN, r²SCAN+SOC) used 27 vCPU-minutes.", "A calculation may also rest on runs that weren't added for it."]}}